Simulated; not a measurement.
{"formula": "KNa2YSi6O15", "space_group": "Imma", "property": "point defect", "of": {"defect": "P on Si's site", "site": ["Si", "8h", 0, 0.15, 0.7154]}, "method": {"name": "HSE06 supercell at one k-point, with the atoms held where r²SCAN left them after a search in PBEsol, and corrected for its size", "program": "VASP 6.6.1, with our DFT code for the band gap and the permittivities, and pydefect 0.10.1 for the correction"}, "notes": ["Only the nearest neighbours are listed, so longer bonds may be left out.", "The remaining notes are on the crystal's structure and ground state.", "The gap in r²SCAN is typically 20 to 30% too narrow, by our tests."], "caution": "Some of these results are doubtful; see the notes after them.", "structure": {"cell": {"a": 8.567, "b": 14.973, "c": 10.611}, "sites": [["K", "4e", 0, 0.25, 0.1803], ["Na", "8g", 0.25, 0.508, 0.25], ["Y", "4a", 0, 0, 0], ["Si", "8h", 0, 0.15, 0.7154], ["Si", "16j", 0.1722, 0.1456, 0.4686], ["O", "4e", 0, 0.25, 0.7749], ["O", "8h", 0, 0.0724, 0.8163], ["O", "8h", 0, 0.1202, 0.408], ["O", "8i", 0.2043, 0.25, 0.429], ["O", "16j", 0.1526, 0.1391, 0.6218], ["O", "16j", 0.1906, 0.0862, 0.0847]], "relaxed_in": "r²SCAN", "starting_structure": "a calculated one from the Materials Project"}, "values": {"host_band_gap_eV": 6.71, "stable_charges": null, "transition_levels": [{"charges": "+1/-1", "above_valence_band_eV": null, "below_conduction_band_eV": null}]}, "ground_state": {"method": "r²SCAN", "program": "our DFT code", "energy_above_hull_meV_per_atom": 0, "magnetic_order": "none"}, "notes_on_the_results": {"notes": ["Charges from +1 to −1 were calculated, in a supercell of 100 atoms whose images lie 10.1 Å apart. There, at one mean-value k-point, away from Γ, VASP relaxed 13 defect structures with PBEsol, and then, with r²SCAN, the best at each charge that the defect held. A relaxation stops, often at its first step in the second functional, once it is predicted to gain under 4 meV more in the first or 8 meV in the second, and that gain is counted. One that runs out of steps may have up to 50 meV left. The size correction (after Kumagai and Oba) uses a static permittivity of 5.8 to 7.6 by axis. Of two sites it is on the one that is lowest at a charge of +1, by 0.01 eV in PBEsol. Its other charges were started only there, and on another site its levels may differ.", "VASP then ran HSE06 on three of the defect's structures and on the perfect cell, with the atoms held. Those are the states that were stable in r²SCAN or might become so, and the hybrid hasn't tested any other charge. The valence-band top is the perfect cell's highest level, moved by r²SCAN's step from its k-point to the true top, and the gap of 6.7 eV is HSE06's by our DFT code.", "As the Fermi level rises through the gap, the defect's charge seems to go from +1 to −1. (+1/−1) isn't settled: at a charge of 0, the study in r²SCAN, with self-interaction taken out, traps its electron, and the hybrid binds it less than that study does, and by under 0.6 eV if at all, on a structure from that study. Whatever that state's energy, the charges +1 and −1 cross 5.38 eV above the valence-band top and 1.33 eV below the conduction-band bottom, so the donor level is at least that deep. The charge of −1 may not be stable at all, since the state at a charge of 0 may lie lower.", "Counting from the valence-band top, the study from r²SCAN's energies, in the same gap, has (+1/0) at 4.92 eV; (0/−1) unsettled at 5.62 eV. That study's energy at a charge of 0 isn't plain r²SCAN's, whose self-interaction tends to spread a carrier. The trapped electron's energy is taken from its orbital, as calculated in the same structure without that carrier. Not all of that study's levels are settled.", "At a charge of +1, it has 4 O at 1.49 to 1.57 Å, where Si had 4 O at 1.58 to 1.65 Å. At a charge of −1, it has 3 O at 1.56 to 1.70 Å, where Si had 4 O at 1.58 to 1.65 Å (of which 1 O is now 2.82 Å away), and lies 0.3 Å off the site, and one O atom has moved 1.4 Å away from the defect's site.", "With self-interaction taken out, the study in r²SCAN traps an electron 1.79 eV from the conduction-band bottom, at a charge of 0. Methods can differ by half an eV or more on such a carrier, even on one structure.", "These further numbers aren't settled. A state at a charge of 0 isn't counted, since a carrier is bound less than in r²SCAN with its self-interaction taken out. If it is counted, then by HSE06's own states, at +1, 0 and −1, the metastable (+1/0) lies 0.48 eV below the conduction-band bottom.", "HSE06 often makes so wide a gap too narrow, by a few tenths of an eV or, in the widest, by over 2 eV, so levels may lie further from one edge or both than is given, and one just inside the true gap may be missed."], "on_the_method": {"known_error": "Twenty donors' levels were 0.13 eV from measured ones on average, but the eight deeper than 0.1 eV were 0.3 off and the worst 1.2."}}, "run_times": {"this_property": ["Our DFT code, r²SCAN single point (50 atoms, 16 k-points): 23 s on 4 vCPUs (AMD EPYC).", "Our DFT code, HSE06 single point with band energies (50 atoms, 16 k-points, bands at 2 k-points): 3.1 min on 32 vCPUs (AMD EPYC).", "Our DFT code, r²SCAN single point with band energies (50 atoms, 36 k-points, bands at 4 k-points): 26 s on 16 vCPUs (AMD EPYC).", "Our DFT code, r²SCAN DFPT Γ-point phonons, permittivity and Born charges with their ground state (50 atoms, 16 k-points, further k-points of its own for the field's response): 2.2 min on 16 vCPUs (AMD EPYC).", "pydefect, finite-size charge corrections, 21 runs: 2 to 5 s each on 4 vCPUs, summing to 60 s.", "Its runs, timed or not, include those on the perfect crystal, and the semilocal search for the defect's structures."]}}